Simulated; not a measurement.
{"material": "Rh(001) on TaN(10−11) (ε-TaN structure)", "family": "metal films on ceramics with which they would react", "design": {"metal": "Rh(001)", "substrate": "epsilon-TaN(10-11)"}, "interface": "Rh(001) on TaN(10−11) (ε-TaN structure)", "metal_structure": "fcc", "model": "A clean film on a clean face, at 0 K. It is strained to a common cell with at least six of its atoms to a layer, and never to a smaller one or a multiple of that, even where the two lattices match, so it usually meets the face at many different sites. The work of adhesion is the work to part them, or twice the metal's surface energy if that is less. The contact angle follows from it by the Young–Dupré equation.", "method": "r²SCAN+rVV10 with PAW at 450 eV, in the DFT code. The learned potential PET-MAD searched for the face's reconstruction and the film's placing, and DFT relaxed the lowest that it found, with the ceramic's lower half held and the film's outer layers rigid. There is no dipole correction. Each material's crystal and surface energy, and an insulator's band edges, were calculated once beforehand, and aren't among this design's timed runs.", "check_against_measurements": {"summary": "This method failed its check. On 45 pairs that would react, changes in the work of adhesion were 1.3 J/m² from those of liquid drops, mostly read at second hand, where 0.45 was allowed and predicting none gives 0.94. Under half of the large changes had the right sign. The drops' works were divided by 0.78, for temperature. A real drop lies on the products of its reaction, while this film lies on the unreacted crystal. The angle was not scored, and the height and any barrier are unchecked.", "properties": {}}, "work_of_adhesion_J_per_m2": 4.28, "work_to_part_J_per_m2": 4.28, "work_to_part_before_sides_relax_J_per_m2": 4.92, "work_to_part_by_PET_MAD_J_per_m2": 3.3, "given_back_as_sides_relax_J_per_m2": {"film": 0.31, "ceramic": 0.34}, "contact_angle_degrees": 67, "metal_surface_energy_J_per_m2": 3.08, "ceramic_surface_energy_mean_of_both_faces_J_per_m2": 2.94, "first_layer_above_highest_ceramic_atom_angstrom": 1.55, "first_layer_to_nearest_ceramic_atom": {"Rh–N": {"least_angstrom": 1.98, "mean_angstrom": 2.55, "film_atoms": 15, "film_atoms_near_the_least": 7, "near_means_within_angstrom": 0.35}, "Rh–Ta": {"least_angstrom": 2.37, "mean_angstrom": 2.66, "film_atoms": 15, "film_atoms_near_the_least": 11, "near_means_within_angstrom": 0.35}}, "in_the_top_angstrom_of_a_cell_of_the_bare_face": "2 N and 2 Ta", "area_angstrom2": 111.1, "film_principal_strains": [0.0591, -0.0257], "angle_as_laid_between_film_shortest_in_plane_bond_and_face_shortest_repeat_degrees": 22.4, "k_mesh": [3, 2, 1], "crystals": ["TaN is indexed in P-62m, with a = 5.189 Å, c = 2.904 Å, as DFT relaxed it. It started from the Crystallography Open Database's entry 2106407, which PET-MAD relaxed first."], "structure_relaxed_by_PET_MAD": {"cell_angstrom": [[-8.21, 4.669, 0.0], [-7.365, -9.338, 0.0], [0.0, 0.0, 27.316]], "elements": ["N", "N", "N", "N", "Ta", "Ta", "Ta", "Ta", "Ta", "Ta", "Ta", "Ta", "N", "N", "N", "N", "Ta", "Ta", "Ta", "Ta", "N", "N", "N", "N", "N", "N", "N", "N", "Ta", "Ta", "Ta", "Ta", "Ta", "Ta", "Ta", "Ta", "N", "N", "N", "N", "Ta", "Ta", "Ta", "Ta", "N", "N", "N", "N", "N", "N", "N", "N", "Ta", "Ta", "Ta", "Ta", "Ta", "Ta", "Ta", "Ta", "N", "N", "N", "N", "Ta", "Ta", "Ta", "Ta", "N", "N", "N", "N", "N", "N", "N", "N", "Ta", "Ta", "Ta", "Ta", "Ta", "Ta", "Ta", "Ta", "N", "N", "N", "N", "Ta", "Ta", "Ta", "Ta", "N", "N", "N", "N", "Rh", "Rh", "Rh", "Rh", "Rh", "Rh", "Rh", "Rh", "Rh", "Rh", "Rh", "Rh", "Rh", "Rh", "Rh", "Rh", "Rh", "Rh", "Rh", "Rh", "Rh", "Rh", "Rh", "Rh", "Rh", "Rh", "Rh", "Rh", "Rh", "Rh", "Rh", "Rh", "Rh", "Rh", "Rh", "Rh", "Rh", "Rh", "Rh", "Rh", "Rh", "Rh", "Rh", "Rh", "Rh", "Rh", "Rh", "Rh", "Rh", "Rh", "Rh", "Rh", "Rh", "Rh", "Rh", "Rh", "Rh", "Rh", "Rh", "Rh"], "positions_angstrom": [[-9.774, -2.95, 5.5], [-7.51, -7.619, 5.5], [-6.091, 1.719, 5.5], [-3.827, -2.95, 5.5], [-5.712, -2.812, 6.058], [-11.659, -2.812, 6.058], [-9.395, -7.481, 6.058], [-7.976, 1.857, 6.058], [-8.869, -1.421, 6.386], [-6.605, -6.09, 6.386], [-12.552, -6.09, 6.386], [-2.923, -1.421, 6.386], [-7.35, -4.224, 6.328], [-13.296, -4.224, 6.328], [-3.667, 0.445, 6.328], [-9.614, 0.445, 6.328], [-9.414, -4.6, 6.712], [-15.36, -4.6, 6.712], [-5.731, 0.069, 6.712], [-11.678, 0.069, 6.712], [-7.045, -1.648, 7.314], [-12.992, -1.648, 7.314], [-10.728, -6.317, 7.314], [-9.309, 3.021, 7.314], [-5.132, -3.621, 7.854], [-11.078, -3.621, 7.854], [-8.814, -8.29, 7.854], [-7.396, 1.048, 7.854], [-7.23, -3.505, 8.384], [-13.176, -3.505, 8.384], [-3.547, 1.164, 8.384], [-9.494, 1.164, 8.384], [-10.199, -2.048, 8.793], [-7.935, -6.717, 8.793], [-6.516, 2.621, 8.793], [-4.252, -2.048, 8.793], [-11.096, -0.227, 8.791], [-8.832, -4.896, 8.791], [-14.778, -4.896, 8.791], [-5.149, -0.227, 8.791], [-7.224, -0.623, 9.193], [-4.96, -5.292, 9.193], [-10.907, -5.292, 9.193], [-1.278, -0.623, 9.193], [-8.424, -2.334, 9.752], [-6.16, -7.003, 9.752], [-4.741, 2.336, 9.752], [-2.477, -2.334, 9.752], [-6.554, -4.282, 10.284], [-12.496, -4.292, 10.285], [-2.861, 0.377, 10.308], [-8.812, 0.383, 10.294], [-8.65, -4.185, 10.853], [-14.584, -4.188, 10.85], [-4.952, 0.475, 10.86], [-10.905, 0.485, 10.862], [-5.666, -2.754, 11.266], [-11.628, -2.748, 11.252], [-9.336, -7.417, 11.264], [-7.921, 1.92, 11.262], [-6.547, -0.943, 11.245], [-12.489, -0.93, 11.229], [-10.22, -5.608, 11.251], [-8.808, 3.732, 11.261], [-8.664, -1.303, 11.634], [-6.392, -5.961, 11.614], [-12.317, -5.976, 11.626], [-2.692, -1.3, 11.682], [-9.874, -3.025, 12.206], [-7.571, -7.676, 12.212], [-6.147, 1.656, 12.177], [-3.896, -3.02, 12.209], [-10.233, -0.262, 12.813], [-7.971, -4.918, 12.763], [-13.894, -4.961, 12.751], [-4.276, -0.257, 12.815], [-6.44, -0.262, 13.298], [-4.185, -4.922, 13.295], [-10.123, -4.879, 13.341], [-0.42, -0.229, 13.316], [-7.107, -3.359, 13.842], [-13.126, -3.37, 13.835], [-3.343, 1.277, 13.857], [-9.296, 1.296, 13.812], [-8.017, -1.611, 13.609], [-5.734, -6.248, 13.57], [-11.622, -6.289, 13.593], [-2.028, -1.616, 13.717], [-10.083, -1.98, 14.088], [-7.752, -6.583, 14.113], [-6.27, 2.711, 14.12], [-4.216, -1.986, 14.11], [-5.203, -3.72, 14.594], [-11.302, -3.618, 14.594], [-8.848, -8.347, 14.575], [-7.418, 1.056, 14.487], [-14.317, -5.09, 15.982], [-16.933, -5.691, 15.782], [-19.511, -5.779, 16.329], [-11.832, -2.111, 16.117], [-14.457, -2.462, 16.216], [-17.112, -2.636, 16.319], [-19.752, -3.111, 16.228], [-14.133, -8.09, 16.329], [-16.746, -8.389, 16.313], [-11.926, 0.595, 16.021], [-14.634, 0.341, 16.2], [-17.153, 0.096, 15.77], [-11.605, -5.011, 16.079], [-14.747, 3.149, 16.155], [-9.17, -1.794, 16.355], [-12.906, -6.398, 18.013], [-15.537, -6.693, 18.015], [-18.131, -7.094, 18.082], [-10.407, -3.412, 18.026], [-13.03, -3.73, 18.049], [-15.675, -3.987, 18.056], [-18.272, -4.307, 18.099], [-20.937, -4.603, 18.123], [-7.966, -0.292, 18.128], [-10.634, -0.531, 18.067], [-13.204, -0.946, 18.04], [-15.858, -1.098, 18.024], [-18.497, -1.472, 18.07], [-13.378, 1.918, 18.048], [-15.986, 1.586, 18.074], [-14.28, -5.233, 19.922], [-16.904, -5.544, 19.922], [-19.528, -5.856, 19.922], [-11.825, -2.12, 19.922], [-14.449, -2.432, 19.922], [-17.073, -2.743, 19.922], [-19.697, -3.054, 19.922], [-14.111, -8.034, 19.922], [-16.735, -8.346, 19.922], [-11.994, 0.681, 19.922], [-14.618, 0.37, 19.922], [-17.242, 0.059, 19.922], [-11.656, -4.922, 19.922], [-14.787, 3.171, 19.922], [-9.201, -1.809, 19.922], [-12.883, -6.478, 21.816], [-15.507, -6.789, 21.816], [-18.132, -7.1, 21.816], [-10.428, -3.365, 21.816], [-13.052, -3.677, 21.816], [-15.676, -3.988, 21.816], [-18.301, -4.299, 21.816], [-20.925, -4.61, 21.816], [-7.973, -0.253, 21.816], [-10.598, -0.564, 21.816], [-13.222, -0.875, 21.816], [-15.846, -1.186, 21.816], [-18.47, -1.498, 21.816], [-13.391, 1.926, 21.816], [-16.015, 1.615, 21.816]]}, "structure_relaxed_by_DFT": {"cell_angstrom": [[-8.21, 4.669, 0.0], [-7.365, -9.338, 0.0], [0.0, 0.0, 27.316]], "elements": ["N", "N", "N", "N", "Ta", "Ta", "Ta", "Ta", "Ta", "Ta", "Ta", "Ta", "N", "N", "N", "N", "Ta", "Ta", "Ta", "Ta", "N", "N", "N", "N", "N", "N", "N", "N", "Ta", "Ta", "Ta", "Ta", "Ta", "Ta", "Ta", "Ta", "N", "N", "N", "N", "Ta", "Ta", "Ta", "Ta", "N", "N", "N", "N", "N", "N", "N", "N", "Ta", "Ta", "Ta", "Ta", "Ta", "Ta", "Ta", "Ta", "N", "N", "N", "N", "Ta", "Ta", "Ta", "Ta", "N", "N", "N", "N", "N", "N", "N", "N", "Ta", "Ta", "Ta", "Ta", "Ta", "Ta", "Ta", "Ta", "N", "N", "N", "N", "Ta", "Ta", "Ta", "Ta", "N", "N", "N", "N", "Rh", "Rh", "Rh", "Rh", "Rh", "Rh", "Rh", "Rh", "Rh", "Rh", "Rh", "Rh", "Rh", "Rh", "Rh", "Rh", "Rh", "Rh", "Rh", "Rh", "Rh", "Rh", "Rh", "Rh", "Rh", "Rh", "Rh", "Rh", "Rh", "Rh", "Rh", "Rh", "Rh", "Rh", "Rh", "Rh", "Rh", "Rh", "Rh", "Rh", "Rh", "Rh", "Rh", "Rh", "Rh", "Rh", "Rh", "Rh", "Rh", "Rh", "Rh", "Rh", "Rh", "Rh", "Rh", "Rh", "Rh", "Rh", "Rh", "Rh"], "positions_angstrom": [[-9.774, -2.95, 5.5], [-7.51, -7.619, 5.5], [-6.091, 1.719, 5.5], [-3.827, -2.95, 5.5], [-5.712, -2.812, 6.058], [-11.659, -2.812, 6.058], [-9.395, -7.481, 6.058], [-7.976, 1.857, 6.058], [-8.869, -1.421, 6.386], [-6.605, -6.09, 6.386], [-12.552, -6.09, 6.386], [-2.923, -1.421, 6.386], [-7.35, -4.224, 6.328], [-13.296, -4.224, 6.328], [-3.667, 0.445, 6.328], [-9.614, 0.445, 6.328], [-9.414, -4.6, 6.712], [-15.36, -4.6, 6.712], [-5.731, 0.069, 6.712], [-11.678, 0.069, 6.712], [-7.045, -1.648, 7.314], [-12.992, -1.648, 7.314], [-10.728, -6.317, 7.314], [-9.309, 3.021, 7.314], [-5.132, -3.621, 7.854], [-11.078, -3.621, 7.854], [-8.814, -8.29, 7.854], [-7.396, 1.048, 7.854], [-7.23, -3.505, 8.384], [-13.176, -3.505, 8.384], [-3.547, 1.164, 8.384], [-9.494, 1.164, 8.384], [-10.199, -2.048, 8.793], [-7.935, -6.717, 8.793], [-6.516, 2.621, 8.793], [-4.252, -2.048, 8.793], [-11.096, -0.227, 8.791], [-8.832, -4.896, 8.791], [-14.778, -4.896, 8.791], [-5.149, -0.227, 8.791], [-7.224, -0.623, 9.193], [-4.96, -5.292, 9.193], [-10.907, -5.292, 9.193], [-1.278, -0.623, 9.193], [-8.424, -2.334, 9.752], [-6.16, -7.003, 9.752], [-4.741, 2.336, 9.752], [-2.477, -2.334, 9.752], [-6.558, -4.296, 10.27], [-12.502, -4.303, 10.272], [-2.869, 0.366, 10.29], [-8.816, 0.375, 10.281], [-8.646, -4.189, 10.835], [-14.585, -4.192, 10.838], [-4.96, 0.474, 10.843], [-10.905, 0.478, 10.848], [-5.665, -2.753, 11.24], [-11.625, -2.754, 11.236], [-9.335, -7.421, 11.242], [-7.921, 1.924, 11.245], [-6.561, -0.928, 11.226], [-12.504, -0.928, 11.206], [-10.234, -5.601, 11.222], [-8.824, 3.745, 11.243], [-8.662, -1.311, 11.627], [-6.394, -5.969, 11.606], [-12.326, -5.976, 11.616], [-2.709, -1.307, 11.668], [-9.85, -3.037, 12.19], [-7.562, -7.688, 12.192], [-6.138, 1.647, 12.173], [-3.887, -3.042, 12.19], [-10.236, -0.293, 12.772], [-7.974, -4.94, 12.712], [-13.908, -4.969, 12.722], [-4.294, -0.281, 12.773], [-6.448, -0.256, 13.283], [-4.199, -4.942, 13.285], [-10.124, -4.883, 13.316], [-0.437, -0.245, 13.313], [-7.097, -3.376, 13.761], [-13.082, -3.377, 13.77], [-3.317, 1.27, 13.77], [-9.302, 1.286, 13.755], [-7.998, -1.606, 13.583], [-5.738, -6.256, 13.543], [-11.615, -6.295, 13.544], [-2.033, -1.619, 13.686], [-10.07, -1.989, 14.06], [-7.766, -6.574, 14.087], [-6.264, 2.724, 14.112], [-4.221, -1.998, 14.079], [-5.228, -3.722, 14.535], [-11.277, -3.605, 14.538], [-8.835, -8.306, 14.496], [-7.422, 1.07, 14.432], [-14.364, -5.103, 15.966], [-16.92, -5.76, 15.755], [-19.514, -5.762, 16.253], [-11.849, -2.091, 16.039], [-14.474, -2.452, 16.165], [-17.146, -2.613, 16.245], [-19.773, -3.083, 16.153], [-14.138, -8.091, 16.291], [-16.738, -8.385, 16.276], [-11.909, 0.617, 15.927], [-14.664, 0.334, 16.131], [-17.19, 0.099, 15.746], [-11.665, -5.02, 15.99], [-14.769, 3.207, 16.027], [-9.188, -1.785, 16.315], [-12.914, -6.383, 17.96], [-15.557, -6.682, 17.95], [-18.15, -7.08, 18.009], [-10.433, -3.409, 17.958], [-13.053, -3.731, 17.966], [-15.706, -3.972, 17.986], [-18.294, -4.29, 18.022], [-20.952, -4.62, 18.04], [-7.972, -0.298, 18.061], [-10.649, -0.516, 18.002], [-13.217, -0.926, 17.964], [-15.87, -1.1, 17.968], [-18.519, -1.466, 18.005], [-13.391, 1.919, 17.955], [-15.997, 1.588, 17.995], [-14.296, -5.224, 19.848], [-16.92, -5.536, 19.848], [-19.544, -5.847, 19.848], [-11.841, -2.112, 19.848], [-14.465, -2.423, 19.848], [-17.089, -2.734, 19.848], [-19.713, -3.046, 19.848], [-14.127, -8.026, 19.848], [-16.751, -8.337, 19.848], [-12.01, 0.69, 19.848], [-14.634, 0.378, 19.848], [-17.258, 0.067, 19.848], [-11.672, -4.913, 19.848], [-14.803, 3.18, 19.848], [-9.217, -1.801, 19.848], [-12.9, -6.47, 21.742], [-15.524, -6.781, 21.742], [-18.148, -7.092, 21.742], [-10.445, -3.357, 21.742], [-13.069, -3.668, 21.742], [-15.693, -3.979, 21.742], [-18.317, -4.291, 21.742], [-20.941, -4.602, 21.742], [-7.99, -0.244, 21.742], [-10.614, -0.556, 21.742], [-13.238, -0.867, 21.742], [-15.862, -1.178, 21.742], [-18.486, -1.489, 21.742], [-13.407, 1.935, 21.742], [-16.031, 1.623, 21.742]]}, "notes_on_the_results": {"warnings": ["By PET-MAD's energies of known phases, these two would react, by 0.14 eV an atom. This is their contact before any new phase has grown."]}, "run_times": ["search of a film's placings with PET-MAD (156 atoms): 109 s on 16 vCPUs (AMD EPYC).", "r²SCAN+rVV10 relaxation of a slab, 5 runs (60 to 156 atoms): 24 to 940 s each on 16 vCPUs (AMD EPYC, Intel Xeon)."]}